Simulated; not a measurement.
{"formula": "Cu2GaAlSe4", "space_group": "I-4", "property": "quasiparticle band gap", "method": {"name": "G₀W₀ from r²SCAN with the DFT code's correction for the incomplete basis, without phonons or spin–orbit coupling, but for the values that name the coupling", "program": "The DFT code, with the basis correction from", "known_error": "In our tests on 40 compounds of Cu, G₀W₀ from r²SCAN with the basis correction and the self-energy's diagonal alone missed 26 measured band gaps by 0.3 eV on average (by 14% in the median) and by 0.8 at worst, and was too wide in 6 and too narrow in 20. It lay from 0.19 eV below to 0.78 eV above the 14 measured optical gaps, which excitons can lower, and differed from them by 7% in the median. Spin–orbit coupling was included in those tests."}, "notes": ["For the gap with spin–orbit coupling, each band edge is moved as the coupling moves it in r²SCAN."], "structure": {"cell": {"a": 5.603, "c": 11.068}, "sites": [["Cu", "2a", 0, 0, 0], ["Cu", "2c", 0, 0.5, 0.25], ["Ga", "2b", 0, 0, 0.5], ["Al", "2d", 0, 0.5, 0.75], ["Se", "8g", 0.2483, 0.2494, 0.8741]], "relaxed_in": "r²SCAN", "starting_structure": "a calculated one from the Materials Project"}, "values": {"band_gap_eV": 1.86, "gap_type": "direct", "valence_top_at": "Γ", "conduction_bottom_at": "Γ", "least_direct_gap_eV": 1.86, "numerical_error_eV": 0.25, "quasiparticle_weight_at_valence_top": 0.71, "quasiparticle_weight_at_conduction_bottom": 0.79, "gap_between_the_same_states_in_r²SCAN_eV": 0.98, "gap_between_the_same_states_with_bare_exchange_eV": 9.7, "band_gap_with_spin_orbit_eV": 1.84, "least_direct_gap_with_spin_orbit_eV": 1.84}, "measured": ["Measured on CuAl0.5Ga0.5Se2 (alloy): band gap 2.21 eV (single crystal, 10 K, from A exciton series, wavelength-modulated reflectivity)."], "ground_state": {"method": "r²SCAN", "program": "dft", "energy_above_hull_meV_per_atom": 1, "band_gap_eV": 0.98, "magnetic_order": "none"}, "notes_on_the_results": {"notes": ["On 75 k-points, with the screening and the empty bands cut off at 100 eV, G₀W₀'s gap is an unconverged 1.44 eV between the final edge states. Extrapolating the mesh, from 32 and 75 points, changes that by +0.04 eV. The DFT code's own correction for the incomplete basis, taken from two further runs on that finer mesh, one without it and one with it and with the program's own choice of bands and screening cutoff, changes it by +0.38 eV. The numerical error is about ±0.25 eV, mostly from the basis. The basis's share of that error isn't measured for this crystal, but is taken as 40% of the correction, and at least 0.25 eV.", "The compact d levels of Cu converge very slowly with the basis in GW, so where they form a band edge, the gap rests on the DFT code's correction for that basis, and may be off by a few tenths of an eV.", "As is usual, this G₀W₀ takes only the self-energy's diagonal, and linearises the quasiparticle equation. The weights Z are from the runs without the basis correction.", "The DFT code gives the quasiparticle levels and their correction for the basis, and our own scripts extrapolate them in k-points and interpolate them onto a denser mesh of k-points."]}, "run_times": {"this_property": ["G₀W₀@r²SCAN quasiparticle energies with their ground state (8 atoms, 32 k-points, 453 bands, 100 eV screening cutoff): 45 s on 4 vCPUs (AMD EPYC).", "G₀W₀@r²SCAN quasiparticle energies with their ground state (8 atoms, 75 k-points, 453 bands, 100 eV screening cutoff): 26 s on 16 vCPUs (AMD EPYC).", "r²SCAN single point with band energies (8 atoms, 128 k-points, bands at 12 k-points): 12 s on 4 vCPUs (AMD EPYC).", "G₀W₀@r²SCAN quasiparticle energies without the basis correction, with their ground state (8 atoms, 75 k-points, 453 bands, 100 eV screening cutoff): 85 s on 4 vCPUs (Intel Xeon).", "G₀W₀@r²SCAN quasiparticle energies with the basis correction, with their ground state (8 atoms, 75 k-points, 299 bands, 100 eV screening cutoff): 82 s on 4 vCPUs (Intel Xeon).", "r²SCAN+SOC single point with band energies (8 atoms, 5×5×5 k-mesh, with a search for the band edges over many further k-points): 12 s on 16 vCPUs (AMD EPYC).", "Together these used 25 vCPU-minutes."]}}